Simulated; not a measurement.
{"formula": "AgNb3O8", "space_group": "Ibam", "property": "relaxed structure and formation energy", "method": {"name": "r²SCAN", "program": "dft", "known_error": "On oxides and halides in our tests, it missed measured formation enthalpies by 0.07 eV per atom and volumes by 1% on average. Its competing phases and elements may have used one too. Put on one zero, their energies agreed within 0.13 meV per atom in nine of ten, but about one magnetic run in fifty ended in another state."}, "notes": ["A learned potential took the relaxation's first steps, and DFT finished it. No distortion of lower symmetry was looked for, except any that an order of spins or orbitals brings, so the crystal may be unstable against one.", "The hull is built from a list of measured and predicted phases of these elements, in the same method. Most of those were relaxed by a learned potential and then loosely by DFT, which in a few left the potential's cell as it was.", "In our tests the cohesive energies of 22 transition metals missed by 0.4 eV per atom on average, and a compound carries its elements' errors in proportion.", "A label such as Nb1 counts that element's sites, in the structure's order.", "The measured crystal that matches it was made under high pressure, and may be only metastable at normal pressure.", "The formation energy is relative to fcc Ag, bcc Nb and O₂ molecules.", "A real form can lie above another if it is made at high pressure or temperature. DFT can also misrank two forms, as r²SCAN puts rutile above anatase, and hcp Co above bcc.", "r²SCAN puts Cu's and Ag's filled d levels too high, so such a compound's gap is typically 0.8 to 1.5 eV too narrow, and can close."], "caution": "Some of these results are doubtful; see the notes after them.", "structure": {"cell": {"a": 7.396, "b": 10.359, "c": 7.048}, "sites": [["Ag", "4a", 0, 0, 0.25], ["Nb", "4b", 0.5, 0, 0.25], ["Nb", "8j", 0.2453, 0.2338, 0], ["O", "8j", 0.0124, 0.1684, 0], ["O", "8j", 0.1097, 0.5744, 0], ["O", "16k", 0.1924, 0.3581, 0.1994]], "relaxed_in": "r²SCAN", "before_relaxation": {"source": "a measured one from the Crystallography Open Database", "space_group": "Ibam", "cell": {"a": 7.343, "b": 10.415, "c": 7.007}, "sites": [["Ag", "4a", 0, 0, 0.25], ["Nb", "4b", 0.5, 0, 0.25], ["Nb", "8j", 0.2471, 0.2324, 0], ["O", "8j", 0.0107, 0.1714, 0], ["O", "8j", 0.1138, 0.5721, 0], ["O", "16k", 0.1918, 0.3569, 0.2007]]}}, "values": {"formation_energy_eV_per_atom": -2.55, "energy_above_hull_meV_per_atom": 9, "cohesive_energy_eV_per_atom": 6.29, "band_gap_eV": 1.9, "gap_is_direct": true, "least_direct_gap_eV": 1.9, "density_g_per_cm3": 6.33, "volume_Å3_per_atom": 11.25, "magnetic_order": "none", "dimensions_of_bonding": 3, "is_polar": false, "nearest_neighbours_Å": {"Nb–O": 1.85, "Ag–O": 2.48}, "neighbours": {"Ag": "8 O (4 at 2.48 and 4 at 2.73 Å)", "Nb1": "8 O (4 at 2.08 and 4 at 2.09 Å)", "Nb2": "7 O (4 at 1.85 to 1.97 and 3 at 2.22 to 2.37 Å) [distorted NbO₇ pentagonal bipyramid]", "O1": "2 Nb at 1.85 and 2.22 Å (131° apart) and 2 Ag at 2.48 Å", "O2": "3 Nb (1 at 1.97 and 2 at 2.09 Å)", "O3": "3 Nb (1 at 1.95, 1 at 2.08 and 1 at 2.37 Å, the nearest two 137° apart) and 1 Ag at 2.73 Å"}, "shortest_distances_of_other_pairs_Å": {"Ag–Nb": 3.5, "Ag–Ag": 3.52, "Nb–Nb": 3.52}, "lowest_mixture_of_other_formulas": [{"formula": "Nb2O5", "space_group": "C2/c", "share_of_atoms": 0.583, "formation_energy_eV_per_atom": -2.889, "structure_is_from": "the Materials Project"}, {"formula": "AgNbO3", "space_group": "C2/m", "share_of_atoms": 0.417, "formation_energy_eV_per_atom": -2.095, "structure_is_by_analogy": true}], "energy_above_that_mixture_meV_per_atom": 8}, "measured": ["Measured at an unlisted temperature: a = 7.343 Å, b = 10.415 Å and c = 7.007 Å (Zeitschrift für Naturforschung B 44, 499, 1989; COD 7209349). That crystal was made under high pressure. The relaxed volume is 0.8% larger. In the measured cell, the relaxed fractional coordinates put every atom within 0.04 Å of its measured place.", "Measured: volume 11.16 Å³/atom (diffraction)."], "notes_on_the_results": {"notes": ["Through its 8 O, Ag shares edges with 2 Ag and 10 Nb. Through its 8 O, Nb1 shares edges with 2 Ag and 6 Nb, and corners with 4 Nb. Through its 7 O, Nb2 shares edges with 4 Ag and 4 Nb, and corners with 4 Nb.", "The crystal lies 9 meV per atom above another structure of this formula, one built by analogy with a form of AgTa₃O₈, in space group P2_1/c. That structure has a formation energy of −2.559 eV per atom and 12.6 Å³ per atom, and is listed with 48 atoms in its primitive cell. On its own mesh of k-points, that structure's gap is 2.2 eV in r²SCAN.", "The AgNbO₃ in the mixture lies 15 meV per atom below a measured form, which is in space group Pbcm (COD 1100916).", "The relaxed crystal is itself among the listed phases, one from the Materials Project, and the Materials Project or the COD lists a sample in its space group.", "No moments survive from a start with parallel spins.", "The band gap is direct, at the zone-boundary point k = (0, 1, 0). The conduction bands are as low at a point near k = (0, 1, 0.17), to within 0.01 eV. Here k is in the reciprocal axes of the conventional cell."]}, "run_times": {"relaxation_and_ground_state": ["r²SCAN single point, 2 runs (24 atoms): 14 s (144 k-points) and 18 s (45 k-points, spin-polarised) on 4 vCPUs (AMD EPYC).", "r²SCAN relaxation (24 atoms, 45 k-points, 7 steps): 9 s on 16 vCPUs (AMD EPYC).", "r²SCAN single point with band energies (24 atoms, 45 k-points, bands at 54 k-points): 13 s on 16 vCPUs (AMD EPYC).", "r²SCAN single point with band energies (24 atoms, 45 k-points, bands at 11 k-points): 10 s on 4 vCPUs (AMD EPYC).", "Together these used 8.7 vCPU-minutes."]}}